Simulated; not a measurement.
{"subject": "Diffusion of one W adatom on Ta(110) with Co in a quarter of its top layer", "series": ["Adatoms on Ta(110) with Co in a quarter of its top layer, in which the adatom changes", "W adatoms on Ta(110), with a solute in a quarter of its top layer, in which the solute changes"], "substrate": "The cell has Co₄Ta₆₀ and one adatom, in 11.37 × 11.37 Å at 109°, and is 22.4 Å high. It was cut from the bcc crystal (a = 3.281 Å in PBEsol), with close-packed rows along x, and its lowest 32 atoms are held. The added element's arrangement is a chosen model, p(2×2), and wasn't compared with others, such as mixed, clustered or misfitted ones. The clean slab was relaxed in each semilocal method, also from one random shake, which found nothing lower by over 0.02 eV. No other reconstruction was tried, whatever the real face does.", "method": {"PBEsol": "Plane-wave PAW in the DFT code, with a cutoff of 420 eV (the middle of a smooth one), 3 × 3 k-points centred on Γ, Gaussian smearing of 0.15 eV extrapolated to zero, and a dipole correction. Sites and saddles were run without spin, unless a test of each found a lower magnetic state. Each site and saddle is converged to 0.03 eV/Å on DFT's own forces, and each saddle's DFT curvature along its path is negative or nearly zero, unless a doubt says otherwise. Forces had an SCF tolerance of 1e-6 eV an atom, which is looser than the default. Each energy had the default, and the program's search for lower electronic states. In a magnetic slab that search keeps the order of the slab's moments.", "r²SCAN+rVV10": "Converged in the same way at its own lattice constant (+0.4%), with a cutoff of 510 eV. Its points began at PBEsol's, and it had no search of its own for other sites or paths.", "RPBE": "Converged in the same way at its own lattice constant (+1.8%), with a cutoff of 420 eV. Its points began at PBEsol's, and it had no search of its own for other sites or paths.", "search": "The learned potential PET-OMat-S v1.0.0, corrected to this case's 39 PBEsol points, proposed the structures. From 13 unlike places it found 3 sites and traced 6 paths between sites, and 6 exchanges with one surface atom, of which DFT followed the lowest if it came within about 0.6 eV of the hops. Every energy here is DFT's, but which sites a saddle joins, and the stability of each point in other directions, rest on that corrected potential.", "left_out": "The energies have no zero-point or thermal part, and no spin–orbit coupling. The cell is neutral, and the surface has no defects but those named."}, "known_errors": ["No measurement on a strained, capped, alloyed or partly covered metal was compared. Against 87 measured barriers on flat faces, mostly of metals, r²SCAN+rVV10's median error is 26% (0.08 eV), more often too high than too low, which misses our mark of 20%. Between cases that share an adatom or a substrate and differ by over 0.1 eV, it has the right order in 169 of 186 pairs, with a mean error of 47% of the mean difference. The measurements have errors too, and those of different laboratories sometimes differ severalfold. On the 67 that all three have, the median errors are 25% in r²SCAN+rVV10, 26% in PBEsol and 19% in RPBE.", "Against 26 measured adsorption energies of metal atoms, nearly all on metals, r²SCAN+rVV10's median error is 26% (0.53 eV; always guessing the measured median gives 15%), and it binds too strongly in 21. That misses our mark of 10%.", "A harder search from other starts, begun on another potential, was made for 24 random cases of this sort. It changed none of 31 barriers by over 0.03 eV, and 2 more had a value in only one of the searches. Rearranged structures are only met by chance, and it met one over 0.1 eV below the usual search's lowest in 1 of those cases. In one its lowest site was 1.6 eV (20%) higher.", "In 15 random cases on flat metals, two more layers with a finer k-mesh and more vacuum changed barriers by a mean of 0.01 eV (2% of their mean size) and at most 0.03 eV, and adsorption energies by a mean of 0.04 eV (1% or less of their mean size) and at most 0.14 eV. In 1 case the larger cell gave no barrier. In one more the two cells' lowest sites were unlike structures, 2.8 eV apart.", "In 11 random cases on flat metals, a wider cell changed barriers by a mean of 0.01 eV (3% of their mean size) and at most 0.07 eV, and adsorption energies by a mean of 0.04 eV (1% of their mean size) and at most 0.11 eV. In one more the two cells' lowest sites were unlike structures, 1.1 eV apart."], "meanings": "An adsorption energy is from the clean slab and the free atom, and is negative where the atom binds. A barrier for hopping is the highest saddle on the lowest route that was found from the adatom's lowest site to a copy of it, less that site's energy. A structure counts as rearranged, and not as a site, if an atom of the slab has left its place, or if the adatom lies over 2 Å below where it would touch the slab from above (by covalent radii). In an exchange the adatom takes a surface atom's place, and that atom becomes the adatom. Its barrier also counts from the lowest site.", "doubts": ["Some of these results are doubtful; see the notes after them."], "energies_eV": {"barrier for hopping, in the easiest direction": {"PBEsol": 2.209, "r²SCAN+rVV10": 1.993, "RPBE": 1.931}, "barrier for exchange with a surface atom": {"PBEsol": 0.093, "r²SCAN+rVV10": 0.22, "RPBE": 0.163}, "adsorption energy": {"PBEsol": -7.681, "r²SCAN+rVV10": -6.752, "RPBE": -6.31}, "adsorption energy in the rearranged structure": {"PBEsol": -8.497}}, "agreement_between_methods": ["The barrier for hopping spans 0.278 eV among these 3 methods, or 14% of their mean size.", "The adsorption energy spans 1.371 eV among these 3 methods, or 20% of their mean size.", "Of the easiest hop and exchange, exchange is lower in PBEsol, r²SCAN+rVV10 and RPBE.", "They agree on the sign of each energy that more than one of them gives."], "routes_in_PBEsol": {"barrier for hopping, in the easiest direction": "Routes of this height span the whole plane. On the corrected potential one of them has 4 moves, of 0.7, 3.5, 1.7 and 0.7 Å, and advances by (-5.7, 0.0) Å.", "barrier for exchange with a surface atom": "On the corrected potential the Co atom that is pushed out ends 2.7 Å from where the adatom was."}, "sites_and_saddles_in_PBEsol": {"lowest site": {"place": "0.3 Å from a long bridge (the lattice's own site)", "nearest_neighbours_A": "1 Co at 2.25, 1 Ta at 2.52, 2 Ta at 2.61", "height_over_the_clean_slab's_outermost_atom_A": 1.17, "most_displaced_atom_of_the_slab": "Co, by 0.43 Å", "adatom's_Bader_charge_e": -0.45, "adatom's_Hirshfeld_moment_muB": 0.0, "change_in_the_work_function_eV": -0.16, "atoms_around_the_adatom_A": "W 0.00 0.00 0.00; Co 1.03 1.46 -1.37; Ta -1.31 -1.85 -1.11; Ta -2.14 1.01 -1.11; Ta 1.66 -1.68 -1.11; Ta -0.15 -0.21 -3.16; Ta -0.13 3.82 -1.14; Ta 3.65 1.15 -1.14"}, "saddle of the hop": {"energy_over_the_lowest_site_eV": 2.209, "place": "a short bridge", "nearest_neighbours_A": "1 Ta at 2.38, 1 Ta at 2.42", "height_over_the_clean_slab's_outermost_atom_A": 1.84, "most_displaced_atom_of_the_slab": "Ta, by 0.21 Å", "adatom's_Bader_charge_e": -0.42, "adatom's_Hirshfeld_moment_muB": 0.0, "change_in_the_work_function_eV": -0.22, "adatom's_rough_share_of_the_motion_along_the_path": 0.87, "atoms_around_the_adatom_A": "W 0.00 0.00 0.00; Ta 0.43 -1.39 -1.88; Ta -0.58 1.46 -1.84; Ta -2.35 -1.12 -1.70; Co 2.27 1.26 -2.05; Ta 3.25 -1.26 -1.79"}, "saddle of the exchange": {"energy_over_the_lowest_site_eV": 0.093, "nearest_neighbours_A": "1 Co at 2.27, 1 Ta at 2.50, 1 Ta at 2.63, 1 Ta at 2.70, 1 Ta at 2.82", "height_over_the_clean_slab's_outermost_atom_A": 0.39, "most_displaced_atom_of_the_slab": "Co, by 1.36 Å, with its neighbours 1 W at 2.27, 1 Ta at 2.33, 1 Ta at 2.37, 1 Ta at 2.42, 1 Ta at 2.63 Å", "adatom's_Bader_charge_e": -0.55, "adatom's_Hirshfeld_moment_muB": 0.0, "change_in_the_work_function_eV": 0.06, "adatom's_rough_share_of_the_motion_along_the_path": 0.4, "atoms_around_the_adatom_A": "W 0.00 0.00 0.00; Co 0.21 2.19 -0.57; Ta 1.24 -2.15 -0.30; Ta -0.67 -0.54 -2.49; Ta -1.75 -2.04 -0.28; Ta -2.71 0.68 -0.32; Ta 3.13 0.88 -0.35; Ta 2.15 -0.52 -2.51; Ta -1.63 2.20 -2.46; Ta 1.30 2.18 -2.67; Ta 0.23 -3.21 -2.60"}, "end of the exchange": {"nearest_neighbours_A": "1 Co at 2.32, 1 Ta at 2.68, 1 Ta at 2.71, 2 Ta at 2.85, 2 Ta at 2.86, 2 Ta at 3.13, 1 Ta at 3.18", "height_over_the_clean_slab's_outermost_atom_A": -0.05, "most_displaced_atom_of_the_slab": "Co, by 2.45 Å, with its neighbours 1 W at 2.32, 1 Ta at 2.36, 2 Ta at 2.72 Å", "place": "in the place of the atom that it pushed out", "adatom's_Bader_charge_e": -0.51, "adatom's_Hirshfeld_moment_muB": 0.0, "change_in_the_work_function_eV": -0.06, "atoms_around_the_adatom_A": "W 0.00 0.00 0.00; Co 0.93 1.32 1.66; Ta -0.93 -1.32 -2.14; Ta 0.97 1.37 -2.13; Ta 0.98 -2.68 0.09; Ta -2.85 0.03 0.09; Ta -0.84 2.73 0.16; Ta 2.85 0.12 0.16; Ta -1.86 1.38 -2.10; Ta 1.92 -1.29 -2.10; Ta -1.83 -2.59 0.09; Ta 1.95 2.76 0.09"}, "other site 1": {"energy_over_the_lowest_site_eV": 0.011, "nearest_neighbours_A": "1 Co at 2.20, 1 Ta at 2.51, 1 Ta at 2.61, 1 Ta at 2.73, 1 Ta at 2.83", "height_over_the_clean_slab's_outermost_atom_A": 0.65, "most_displaced_atom_of_the_slab": "Co, by 0.93 Å, with its neighbours 1 W at 2.20, 1 Ta at 2.35, 1 Ta at 2.41, 1 Ta at 2.58 Å", "adatom's_Bader_charge_e": -0.54, "adatom's_Hirshfeld_moment_muB": 0.0, "change_in_the_work_function_eV": 0.03, "atoms_around_the_adatom_A": "W 0.00 0.00 0.00; Co 1.76 1.01 -0.85; Ta -2.39 0.53 -0.56; Ta -1.17 -2.27 -0.51; Ta -0.08 -0.65 -2.65; Ta 1.75 -2.16 -0.57; Ta -0.02 3.40 -0.61; Ta -1.00 1.99 -2.74; Ta 2.80 -0.66 -2.75; Ta 1.87 2.09 -2.94; Ta -2.91 -0.74 -2.87"}, "rearranged structure": {"energy_over_the_lowest_site_eV": -0.816, "nearest_neighbours_A": "1 Co at 2.44, 1 Ta at 2.65, 1 Ta at 2.67, 1 Ta at 2.73, 1 Ta at 2.81, 1 Ta at 2.98, 1 Ta at 3.08, 1 Ta at 3.16", "height_over_the_clean_slab's_outermost_atom_A": -0.03, "most_displaced_atom_of_the_slab": "Co, by 2.28 Å, with its neighbours 1 Ta at 2.20, 1 Ta at 2.36, 1 W at 2.44 Å", "adatom's_Bader_charge_e": -0.52, "adatom's_Hirshfeld_moment_muB": 0.0, "change_in_the_work_function_eV": -0.13, "atoms_around_the_adatom_A": "W 0.00 0.00 0.00; Co 1.11 -2.16 -0.17; Ta 1.00 1.21 -2.14; Ta -0.88 2.52 0.07; Ta -0.87 -1.44 -2.15; Ta -2.80 -0.18 0.08; Ta 2.97 -0.10 0.05; Ta -1.85 1.19 -2.15; Ta 1.93 2.50 0.09; Ta -1.64 -2.79 0.06; Ta 2.01 -1.43 -2.23"}}, "clean_surface": {"work_function_eV": {"PBEsol": 4.5, "r²SCAN+rVV10": 4.55, "RPBE": 4.25}, "top_layer's_d_band_centre_from_the_Fermi_level_eV": {"PBEsol": {"Co": -1.0, "Ta": 1.01}}, "largest_Hirshfeld_moment_of_an_atom_muB": {"PBEsol": 0.0, "r²SCAN+rVV10": 1.37, "RPBE": 0.47}}, "free_atom": {"moment_muB": {"PBEsol": 6.0, "r²SCAN+rVV10": 6.0, "RPBE": 6.0}, "note": "Each is that method's lowest state, while the real atom has 4 unpaired electrons (by ASE's table)."}, "notes_on_the_results": {"doubts": ["The search met a structure in which the atom has gone beneath the surface, or displaced or reacted with its atoms, and which is 0.82 eV lower in PBEsol. So any barriers are those of a metastable adatom, and the barrier to that structure, which wasn't calculated, may be lower.", "In PBEsol a path between sites that is lower than the hop leads down into a rearranged structure, on the corrected potential. It wasn't counted as a hop, so the atom may well sink or react before it hops, and no rates are given.", "The clean slab is magnetic in r²SCAN+rVV10 (up to 1.37 μB on an atom) and RPBE (up to 0.47 μB on an atom), but not in PBEsol. That magnetism may be an error of the functional, which its values then carry."]}, "run_times": ["r²SCAN+rVV10 relaxation of a bulk metal in the DFT code (1 atoms): 12 s on 8 vCPUs (AMD EPYC).", "r²SCAN+rVV10 relaxation of a clean slab (64 atoms): 1,860 s on 16 vCPUs (Intel Xeon).", "PBEsol relaxation of a bulk metal in the DFT code (1 atoms): 8 s on 8 vCPUs (AMD EPYC).", "PBEsol relaxation of a clean slab, 2 runs (64 atoms): 104 to 1,496 s each on 16 vCPUs (AMD EPYC, Intel Xeon).", "search for sites and paths on the learned potential PET-OMat-S v1.0.0 (65 atoms): 295 s on 8 vCPUs (Intel Xeon).", "PBEsol single points that steer the search in the DFT code, 9 runs (65 atoms): 90 to 1,413 s each on 16 vCPUs (AMD EPYC, Intel Xeon, Intel Xeon 6975P-C).", "search for sites and paths on the learned potential PET-OMat-S v1.0.0, corrected to the DFT points so far, 3 runs (65 atoms): 313 to 631 s each on 8 vCPUs (AMD EPYC).", "PBEsol points that settle a minimum, and its search for lower states, in the DFT code, 4 runs (65 atoms): 605 to 1,976 s each on 16 vCPUs (AMD EPYC, Intel Xeon).", "PBEsol points that settle a saddle, and its search for lower states, in the DFT code, 2 runs (65 atoms): 856 to 1,289 s each on 16 vCPUs (AMD EPYC, Intel Xeon).", "PBEsol single point of a clean slab, with the search for lower states, in the DFT code (64 atoms): 691 s on 16 vCPUs (Intel Xeon).", "PBEsol states of a free atom in the DFT code (1 atoms): 13 s on 8 vCPUs (AMD EPYC).", "PBEsol single points for the adatom's vibrations in the DFT code, 2 runs (65 atoms): 285 to 463 s each on 16 vCPUs (AMD EPYC, Intel Xeon 6975P-C).", "r²SCAN+rVV10 single point of a clean slab, with the search for lower states, in the DFT code (64 atoms): 1,919 s on 16 vCPUs (Intel Xeon).", "r²SCAN+rVV10 states of a free atom in the DFT code (1 atoms): 32 s on 8 vCPUs (AMD EPYC).", "r²SCAN+rVV10 points that settle a minimum, and its search for lower states, in the DFT code (65 atoms): 9,857 s on 16 vCPUs (Intel Xeon).", "r²SCAN+rVV10 points that settle a saddle, and its search for lower states, in the DFT code, 2 runs (65 atoms): 3,703 to 6,236 s each on 16 vCPUs (AMD EPYC, Intel Xeon 6975P-C).", "r²SCAN+rVV10 points that settle a minimum, and its search for lower states, in the DFT code (65 atoms): 7,471 s on 32 vCPUs (Intel Xeon).", "RPBE relaxation of a bulk metal in the DFT code (1 atoms): 9 s on 8 vCPUs (AMD EPYC).", "RPBE relaxation of a clean slab, 2 runs (64 atoms): 143 to 2,975 s each on 16 vCPUs (Intel Xeon).", "RPBE single point of a clean slab, with the search for lower states, in the DFT code (64 atoms): 5,795 s on 16 vCPUs (AMD EPYC 9755).", "RPBE states of a free atom in the DFT code (1 atoms): 13 s on 8 vCPUs (AMD EPYC).", "RPBE points that settle a minimum, and its search for lower states, in the DFT code (65 atoms): 2,659 s on 16 vCPUs (Intel Xeon).", "RPBE points that settle a saddle, and its search for lower states, in the DFT code, 2 runs (65 atoms): 4,942 to 8,750 s each on 16 vCPUs (Intel Xeon).", "RPBE points that settle a minimum, and its search for lower states, in the DFT code (65 atoms): 3,963 s on 32 vCPUs (AMD EPYC 9755)."]}